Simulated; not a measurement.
{"property": "capture of carriers at a defect's level", "host": "α-Al₂O₃", "formula": "Al2O3", "space_group": "R-3c", "defect": "Ga on a site of Al next to N on a site of O", "symbol": "Ga_Al–N_O", "level": "(+1/0)", "series": ["Capture at the levels of Ga_Al–N_O in α-Al₂O₃", "Capture at the (+1/0) level of Ga_Al in α-Al₂O₃, alone and with a neighbouring defect", "Capture at the (+1/0) level of N_O in α-Al₂O₃, alone and with a neighbouring defect"], "method": "Every value is calculated by DFT, and not measured, in our plane-wave PAW DFT code. Each is under its method's name: the screened hybrid HSE06; DD-r²SCAN, which is r²SCAN with a share of 1/ε∞ = 0.322 of unscreened exact exchange; the middle-range hybrid HISS; or plain r²SCAN, whose gap is too narrow. The cell has 190 sites, on r²SCAN's lattice, with one mean-value k-point and smooth cutoffs centred on 510 eV (HSE06 and HISS) and 540 eV (DD-r²SCAN and r²SCAN). Each charge's start came from a search of many sites, shapes and spins in r²SCAN and HSE06, on an earlier build. HSE06 relaxed those starts. To find two states that a downhill path joins, one charge's structure is then given the other charge and relaxed. Each method relaxed both states at those spins, and followed each along the line through the minima, with closed shells kept unpolarised. Lower electronic states were searched for at both minima's structures, and not at the other points. The points take a looser SCF tolerance than the default, which moved a test's energy by under 0.2 meV. Where the carrier leaves its orbital on the defect, the difference of the two curves is extended as a straight line. Levels have Kumagai and Oba's correction (Phys. Rev. B 89, 195205), and count from that method's own band edges. The ions beyond the cell are added, as a second vibration that a point charge displaces, to the relaxation energies, Huang–Rhys factors, light, barriers and cross-sections. Cross-sections follow Alkauskas, Yan and Van de Walle (Phys. Rev. B 90, 075202), on each method's anharmonic curves. All take HSE06's electron–phonon coupling with the bands within 26 meV of the edge, uncorrected for the cell's charge, and a point charge's Sommerfeld factor at HSE06's harmonic mean mass. That analysis is by our own code. There is no spin–orbit coupling, dispersion term, vibrational entropy or narrowing of the gap by vibrations.", "lab_check": {"result": "This kind missed most of the marks that were set before it was compared with measurements. Only its levels passed. The figures are HSE06's, mostly for Si, Ge and GaN, and no gate oxide or silicon nitride was checked.", "levels": "Passed in HSE06 and DD-r²SCAN, and missed in the other two. 55 of 57 were found, and missed by 0.13 eV on average (10% of the gap), and by up to 0.67. DD-r²SCAN's missed by 0.13, HISS's by 0.18 and r²SCAN's by 0.28. Differences within a host missed by 0.14 eV, which is 90% of their mean size, though those over 0.2 eV had the right sign in 93% of pairs. The only three in oxides (Ga₂O₃ and ZnO) were all about 0.4 eV too shallow (34 to 71% of their depth). HSE06's gaps of GaN and AlN are 8% too narrow, and the other hybrids' 5 to 16% too wide. Oxides' gaps may be further off.", "relaxation_energies": "Missed. 20 were too large by 0.17 eV on average (53% of the measured mean), as an offset and not a factor, and the other hybrids' were larger still. In GaN about 0.07 eV of that comes from how the measured ones are defined. Changes within a host were good to 28%, and those over 0.1 eV had the right sign in 96% of pairs. Ten phonon energies were 37% too low, largely as they leave out the ions beyond the cell.", "light": "Missed. All 16 energies were too low, by 0.45 eV on average (17%; DD-r²SCAN's missed by 12% and HISS's by 11%) and by up to 1.3 in ZnO, though changes over 0.2 eV within a host all had the right sign. Ten widths in GaN were within 11% on average, but their order was unreliable.", "cross_sections": "Missed badly. 30 of 44 got a value. The 16 that release under three times their relaxation energy were off by a median factor of 10, and by up to 10⁵. The other 14 were off by a median factor of about 6,000, and by up to 10¹⁰ or more, nearly all too low, as were all 7 at attractive centres.", "barriers": "Missed. The cross-sections' own had a value for only 11, which missed by 0.02 eV on average, or as much as their size. Of the 16 classical barriers on the curves, 8 were under 0.1 eV, and the rest were 0.12 to 2.3 eV. So a high barrier or a small cross-section here doesn't show that the real capture is slow."}, "known_error": "A random sample, of 69 levels of 25 defects, was repeated in HSE06 in a cell about twice as large, at one k-point. In gaps over 2 eV the levels moved by 0.3% of the gap on average, the relaxation energies by 1.5% of their mean and the barriers by 5% of theirs. In narrower gaps those were 1.3%, 7% and 27%, the last mostly in a few cases. Cross-sections typically moved under twofold, but at worst by over 10⁵ (in Ge). By the later, fuller set of those repeats, about one in nine distances between the minima, and one in seven Huang–Rhys factors, moved by 10% or more. Searching 26 crossings in all coordinates changed their barriers by about 20% of their mean, and lowered 5 by over 0.1 eV. In a small cell, VASP's HSE06 repeated 172 sums of the two relaxation energies to 0.3% of their mean in the wider gaps, and to 0.5% in the narrower. In one more it ended in another electronic state, and was 55% higher. A barrier that rests on an extended curve is rough. Searching 61 defects again, with three times the random moves, found a lower state at 7 of their 183 stable charges (4%).", "definitions": "Q is the mass-weighted distance along the straight line from the higher charge's minimum (x = 0) to the lower's (x = 1). A charge's relaxation energy is its energy at the other's structure above its own minimum. Its phonon energy is from the cell's curvature along Q about that minimum, and its Huang–Rhys factor counts the phonons in its relaxation. A barrier on the curves is the least classical energy at which the two states meet, with the carrier at its band's edge. Tunnelling or a crossing off the line can make a real activation energy far lower, and a repulsive centre's field adds to it. Marcus's is (released − λ)²/4λ, for the mean relaxation energy λ, where the two are within twofold. A capture is inverted if it releases more than the final charge's relaxation energy. Light's energies are vertical ones, between the level and that band's edge. They're given where they lie in the gap and both charges keep the carrier on the defect, and don't show that it glows. A width is at half height, for a Gaussian. It takes one vibration along the line for all those in the cell, and so is narrower than they would give wherever soft and stiff ones both take part. A cross-section is for direct capture by many phonons alone, into one final structure, and is the coefficient over √(3kT/m), with the density-of-states mass. It leaves out capture through excited or hydrogen-like states, other vibrations, Auger capture and light, so a real one can be far larger. The carrier is taken to be in its band, though many oxides trap holes by themselves. A host's atom between the sites, with an empty site beside it, has sometimes just swung aside by about 1 Å, with its bonds whole. A small v is a vacancy.", "notes_with_values_in_HSE06_unless_they_name_another_method": ["Some of these results are doubtful; see the notes after them."], "band_gap_eV": {"HSE06": 8.11, "DD-r²SCAN": 10.15, "HISS": 9.45, "r²SCAN": 7.15}, "level_above_valence_band_eV": {"HSE06": 1.31, "DD-r²SCAN": 2.05, "HISS": 1.76, "r²SCAN": 0.33}, "distance_between_the_minima_u½Å": {"HSE06": 3.86, "DD-r²SCAN": 3.89, "HISS": 3.95, "r²SCAN": 3.68}, "longest_move_of_an_atom_Å": {"HSE06": 0.73, "DD-r²SCAN": 0.74, "HISS": 0.75, "r²SCAN": 0.69}, "part_of_each_relaxation_energy_from_ions_beyond_the_cell_eV": 0.39, "states": [{"charge": 1, "net_spin_μB": 0, "structure_in_HSE06": "One N lies 0.40 Å from a 4-fold site of O, with 1 O at 1.58 Å, 3 Al at 1.92 to 2.24 Å and 1 Ga at 1.96 Å. One Ga lies on a 6-fold site of Al, with 5 O at 1.90 to 2.08 Å and 1 N at 1.96 Å. Those two atoms are 1.96 Å apart. Of the host's other atoms, these have drawn apart: O–Al from 1.97 to 2.89 Å.", "relaxation_energy_eV": {"HSE06": 1.97, "DD-r²SCAN": 2.27, "HISS": 2.38, "r²SCAN": 1.19}, "phonon_energy_meV": {"HSE06": 74, "DD-r²SCAN": 75, "HISS": 80, "r²SCAN": 61}, "Huang_Rhys_factor": {"HSE06": 25.0, "DD-r²SCAN": 28.0, "HISS": 28.0, "r²SCAN": 17.0}}, {"charge": 0, "net_spin_μB": 1, "structure_in_HSE06": "One N lies on a 4-fold site of O, with 3 Al at 1.89 to 2.03 Å and 1 Ga at 1.90 Å. One Ga lies on a 6-fold site of Al, with 1 N at 1.90 Å and 5 O at 1.90 to 2.09 Å. Those two atoms are 1.90 Å apart.", "relaxation_energy_eV": {"HSE06": 5.07, "DD-r²SCAN": 5.5, "HISS": 5.71, "r²SCAN": 4.59}, "phonon_energy_meV": {"HSE06": 53, "DD-r²SCAN": 54, "HISS": 55, "r²SCAN": 52}, "Huang_Rhys_factor": {"HSE06": 92.0, "DD-r²SCAN": 97.0, "HISS": 100.0, "r²SCAN": 84.0}}], "electron_capture": {"reaction": "Ga_Al–N_O(+1) + e⁻ → Ga_Al–N_O(0)", "centre": "attractive", "energy_released_eV": {"HSE06": 6.81, "DD-r²SCAN": 8.1, "HISS": 7.68, "r²SCAN": 6.83}, "barrier_rests_on_an_extended_curve_in": "HSE06, DD-r²SCAN, HISS and r²SCAN", "barrier_on_the_curves_eV": {"HSE06": 0.23, "DD-r²SCAN": "0.5 to 0.9, by where the extension begins", "HISS": "0.3 to 0.5, by where the extension begins", "r²SCAN": "0.3 to 0.6, by where the extension begins"}, "emitted_light_eV": {"HSE06": 1.74, "DD-r²SCAN": 2.6, "HISS": 1.97, "r²SCAN": 2.24}, "its_width_at_0_K_eV": {"HSE06": 1.25, "DD-r²SCAN": 1.34, "HISS": 1.31, "r²SCAN": 1.32}, "doubts_on_the_cross_section": "In HSE06 the curves cross close to the minimum at which the coupling was taken, where a coupling that is linear in the move vanishes, so the cross-section may be off tenfold or more, mostly by being too small. An attractive centre often captures much faster through its hydrogen-like states.", "direct_multiphonon_cross_section_at_300_K_cm²": {"HSE06": 1.4e-15}, "in_HSE06": {"coupling_eV_per_u½Å": 0.33, "coupling_taken_at": "Ga_Al–N_O(+1)", "Sommerfeld_factor_at_300_K": 10.0, "coefficient_at_300_K_cm³_per_s": 2.7e-08, "cross_section_cm²": {"150 K": 2.1e-15, "450 K": 1.5e-15}, "its_activation_energy_near_300_K_eV": 0.0}}, "hole_capture": {"reaction": "Ga_Al–N_O(0) + h⁺ → Ga_Al–N_O(+1)", "centre": "neutral", "energy_released_eV": {"HSE06": 1.31, "DD-r²SCAN": 2.05, "HISS": 1.76, "r²SCAN": 0.33}, "barrier_on_the_curves_eV": {"HSE06": 0.18, "DD-r²SCAN": 0.02, "HISS": 0.14, "r²SCAN": 0.38}, "absorbed_light_that_frees_the_carrier_eV": {"HSE06": 6.37, "DD-r²SCAN": 7.55, "HISS": 7.48, "r²SCAN": 4.91}, "doubts_on_the_cross_section": "A value over 2.0e-14 cm² passes what s-wave scattering allows at 300 K, so it only shows that the capture is very fast.", "direct_multiphonon_cross_section_at_300_K_cm²": {"HSE06": 1.9e-16, "DD-r²SCAN": 2.8e-14, "HISS": 9.4e-16, "r²SCAN": 4.5e-20}, "its_range_among_the_hybrids_in_decades": 2.2, "in_HSE06": {"coupling_eV_per_u½Å": 0.027, "coupling_taken_at": "Ga_Al–N_O(+1)", "Sommerfeld_factor_at_300_K": 1.0, "coefficient_at_300_K_cm³_per_s": 1.5e-09, "cross_section_cm²": {"150 K": 5.8e-17, "450 K": 5e-16}, "its_activation_energy_near_300_K_eV": 0.06}}, "agreement_between_methods": {"the_level_lies": {"in the gap's lower half": "HSE06, DD-r²SCAN, HISS and r²SCAN"}, "the_electron's_capture_is": {"inverted": "HSE06, DD-r²SCAN, HISS and r²SCAN"}, "the_hole's_capture_is": {"not inverted": "HSE06, DD-r²SCAN, HISS and r²SCAN"}, "range_of_λ_among_the_hybrids_as_percent_of_its_mean": 14}, "atoms_in_HSE06": {"orbital_that_takes_the_carrier": "By Löwdin's projections at x = 0.43 and one k-point, which can make like atoms differ, it has 58% on N1 (mostly p) and 25% on O1 (mostly p), and 1% on the half of the atoms that is furthest from the defect.", "bonds_and_near_distances_that_change_most_Å_from_+1_to_0": ["O1–N1 1.580 → 2.665", "O1–Al6 2.894 → 2.017", "Al3–N1 2.238 → 2.005", "Al5–O1 2.019 → 1.868", "O1–Al4 2.105 → 1.967", "Al2–O7 1.818 → 1.937"], "columns": "atom | place at x = 0, in Å from the defect's middle | move to x = 1, in Å | moments at x = 0 and 1, in μB | Bader charges likewise", "nearest_atoms": ["N1 | -0.47 -0.82 -0.28 | 0.20 0.13 -0.30 | 0.00 0.70 | -1.25 -1.57", "Ga1 | 0.47 0.82 0.28 | 0.03 0.02 -0.03 | 0.00 0.03 | 1.99 1.99", "O1 | -1.01 -1.57 1.00 | -0.11 -0.46 0.56 | 0.00 0.04 | -1.18 -1.70", "O2 | -0.46 2.23 -0.57 | 0.00 0.03 0.00 | 0.00 0.00 | -1.61 -1.62", "O3 | 2.19 0.90 -0.56 | 0.04 0.02 -0.01 | 0.00 0.01 | -1.61 -1.62", "Al1 | -1.98 -0.57 -1.43 | 0.05 0.01 -0.03 | 0.00 0.03 | 2.58 2.58", "Al2 | 0.76 -1.96 0.75 | -0.19 0.00 0.02 | 0.00 0.03 | 2.58 2.58", "O4 | 1.27 2.08 1.65 | -0.01 0.00 -0.01 | 0.00 0.00 | -1.65 -1.65", "O5 | -0.98 0.93 1.70 | -0.01 -0.09 -0.04 | 0.00 0.01 | -1.65 -1.66", "O6 | 1.30 -0.48 1.67 | -0.04 -0.01 0.00 | 0.00 0.00 | -1.66 -1.66", "Al3 | 0.46 -2.04 -1.90 | 0.01 0.03 0.00 | 0.00 0.03 | 2.58 2.58", "O7 | 2.01 -1.98 -0.57 | -0.02 0.01 0.01 | 0.00 0.00 | -1.73 -1.73", "Al4 | -1.85 -3.32 0.18 | -0.01 0.00 0.09 | 0.00 0.00 | 2.59 2.59", "O8 | 1.36 -0.59 -2.64 | 0.03 0.01 -0.04 | 0.00 0.04 | -1.72 -1.70", "Al5 | -1.88 -0.45 2.44 | 0.01 -0.11 0.01 | 0.00 0.00 | 2.58 2.59", "Al6 | -1.93 -3.43 3.02 | 0.07 0.11 -0.10 | 0.00 0.00 | 2.57 2.59"]}, "curves_in_HSE06": {"columns": "x | Q in u½Å | the cell's energy in eV above its own minimum, of Ga_Al–N_O(+1) | of Ga_Al–N_O(0). Brackets mark a point that the curve leaves out, as one charge's electrons are changing their state there or before it, and a dash one that wasn't obtained.", "points": ["-0.37 | -1.43 | 2.681 | –", "-0.30 | -1.16 | 1.464 | –", "-0.22 | -0.84 | 0.631 | (6.981)", "-0.16 | -0.62 | 0.305 | (6.416)", "0.00 | 0.00 | 0.000 | 4.673", "0.14 | 0.55 | 0.127 | 3.204", "0.29 | 1.10 | 0.389 | 2.095", "0.43 | 1.65 | 0.682 | 1.301", "0.57 | 2.20 | 0.955 | 0.735", "0.71 | 2.76 | 1.186 | 0.338", "0.86 | 3.31 | 1.381 | 0.090", "1.00 | 3.86 | 1.573 | 0.000", "1.18 | 4.56 | 1.934 | 0.180", "1.32 | 5.11 | 2.465 | 0.651", "1.45 | 5.60 | 3.296 | 1.463", "1.57 | 6.05 | 4.511 | 2.678"]}, "repeats": {"HSE06_in_80_sites_at_one_k_point": {"level_above_valence_band_eV": 1.32, "distance_u½Å": 3.87, "relaxation_energies_eV": [2.03, 5.09], "barriers_eV": {"hole": 0.18}, "sum_of_that_cell's_own_two_relaxation_energies_at_those_structures_eV": {"HSE06 in our DFT code": 6.062, "HSE06 in VASP 6.6.1, at 600 eV": 6.036, "the RPA on HSE06's orbitals, in our DFT code, for which one k-point is rough, above all in a narrow gap": 6.38}}, "HSE06_in_380_sites_at_one_k_point": {"level_above_valence_band_eV": 1.33, "distance_u½Å": 3.91, "relaxation_energies_eV": [1.95, 5.06], "barriers_eV": {"electron": "0.2 to 0.4, by where the extension begins", "hole": 0.18}, "cross_sections_at_300_K_cm²": {"hole": 7.1e-16}}}, "host_crystal": {"primitive_cell_Å": ["-4.7596 0.0000 0.0000", "2.3798 -4.1219 0.0000", "-2.3798 1.3740 4.3321"], "supercell_matrix": [[-2, -3, -1], [0, 2, -1], [3, 0, -1]], "nearest_image_Å": 12.7, "means_over_directions_in_r²SCAN": {"optical_permittivity": 3.1, "static_permittivity": 10.1, "mean_longitudinal_optical_phonon_meV": 108}, "masses_of_one_band_and_valley_in_HSE06": {"electron": {"density_of_states": 0.38, "harmonic_mean": 0.38}, "hole": {"density_of_states": 2.1, "harmonic_mean": 0.9}}}, "notes_on_the_results": {"notes_with_values_in_HSE06_unless_they_name_another_method": ["In the search for starts Ga_Al–N_O(+1) had another spin within 0.1 eV, so its spin is undecided.", "In r²SCAN the search's lowest Ga_Al–N_O(+1) had a net spin of 2 μB, but that method's values here are at HSE06's spin.", "At the other charge's structure Ga_Al–N_O(+1) has a lower electronic state than the one whose values are given: by 0.57 eV in HSE06 (net spin 2 μB), 0.86 eV in DD-r²SCAN (net spin 2 μB), 0.76 eV in HISS (net spin 2 μB) and 0.48 eV in r²SCAN (net spin 2 μB).", "In HSE06, DD-r²SCAN, HISS and r²SCAN an atom moves by over 0.6 Å, so one straight vibration describes the change only roughly.", "In DD-r²SCAN and HISS the range of the electron's barrier includes an extension from a point at which two orbitals seem to mix, which tends to be too high."]}, "run_times": ["HSE06 relaxation and search for lower electronic states in our DFT code, 3 runs (190 atoms): 18 to 26 s each on one H100.", "HSE06 in our DFT code: both charges' relaxations, the points of both curves, and the searches for lower electronic states, 3 runs (80 to 380 atoms): 136 to 557 s each on one H100.", "HSE06 relaxation of the perfect supercell, and band edges in the primitive cell, in our DFT code, 3 runs (80 to 380 atoms): 9 to 22 s each on one H200.", "HSE06 electron–phonon couplings with the band edges in our DFT code, 2 runs (190 to 380 atoms): 51 to 168 s each on one H100.", "DD-r²SCAN in our DFT code: both charges' relaxations, the points of both curves, and the searches for lower electronic states (190 atoms): 394 s on one H100.", "DD-r²SCAN relaxation of the perfect supercell, and band edges in the primitive cell, in our DFT code (190 atoms): 14 s on one H200.", "HISS in our DFT code: both charges' relaxations, the points of both curves, and the searches for lower electronic states (190 atoms): 308 s on one H100.", "HISS relaxation of the perfect supercell, and band edges in the primitive cell, in our DFT code (190 atoms): 28 s on one H200.", "r²SCAN in our DFT code: both charges' relaxations, the points of both curves, and the searches for lower electronic states (190 atoms): 648 s on 32 vCPUs (Intel Xeon 6975P-C).", "r²SCAN relaxation of the perfect supercell, and band edges in the primitive cell, in our DFT code (190 atoms): 12 s on 32 vCPUs (AMD EPYC).", "two points in the RPA on HSE06's orbitals in our DFT code, in the small cell, 2 runs (80 atoms): 82 to 119 s each on one H100."]}